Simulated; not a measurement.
{"formula": "CePt3Al5", "space_group": "Pnma", "property": "relaxed structure and formation energy", "method": {"name": "r²SCAN", "program": "dft", "known_error": "On alloys and other crystals with few anions or none in our tests, it missed measured formation enthalpies by 0.05 eV per atom and volumes by 1.5% on average. Its competing phases and elements may have used any of our builds. Put on one zero, their energies agreed within 0.13 meV per atom in nine of ten, but about one magnetic run in fifty ended in another state."}, "notes": ["A learned potential took the relaxation's first steps, and DFT finished it. No distortion of lower symmetry was looked for, except any that an order of spins or orbitals brings, so the crystal may be unstable against one.", "The values with spin–orbit coupling rest on a further run, with no atom moved and the spins started along c. All the others leave it out.", "The hull is built from a list of measured and predicted phases of these elements, in the same method. Most of those were relaxed by a learned potential and then loosely by DFT, which in a few left the potential's cell as it was.", "In our tests the cohesive energies of 22 transition metals missed by 0.4 eV per atom on average, and a compound carries its elements' errors in proportion.", "The states at the Fermi level are averaged over about 0.1 eV.", "A label such as Pt1 counts that element's sites, in the structure's order.", "The formation energy is relative to fcc Ce, fcc Pt and fcc Al.", "Our list of phases has no other structure of this formula, so none was compared.", "r²SCAN leaves the 4f electron of trivalent Ce at the Fermi level, which can make an insulator a metal. A partly filled 4f shell has several states in r²SCAN, and a calculation can end in one that is up to 0.1 eV per atom above the lowest.", "r²SCAN can give a metal moments that are too large, or that the real one lacks, and can choose the wrong order.", "The moment on Ce is the spin alone, without the orbital moment, which opposes the spin and is usually larger."], "caution": "Some of these results are doubtful; see the notes after them.", "structure": {"cell": {"a": 20.651, "b": 4.142, "c": 7.32}, "sites": [["Ce", "4c", 0.1401, 0.25, 0.1173], ["Pt", "4c", 0.2379, 0.25, 0.6187], ["Pt", "4c", 0.4157, 0.25, 0.9214], ["Pt", "4c", 0.4279, 0.25, 0.3377], ["Al", "4c", 0.0171, 0.25, 0.3872], ["Al", "4c", 0.1173, 0.25, 0.6443], ["Al", "4c", 0.2914, 0.25, 0.9276], ["Al", "4c", 0.2996, 0.25, 0.3126], ["Al", "4c", 0.4927, 0.25, 0.6319]], "relaxed_in": "r²SCAN", "before_relaxation": {"source": "a measured one from the Crystallography Open Database", "space_group": "Pnma", "cell": {"a": 20.651, "b": 4.138, "c": 7.284}, "sites": [["Ce", "4c", 0.1404, 0.25, 0.1181], ["Pt", "4c", 0.2372, 0.25, 0.6171], ["Pt", "4c", 0.4159, 0.25, 0.9235], ["Pt", "4c", 0.4275, 0.25, 0.3353], ["Al", "4c", 0.0169, 0.25, 0.3875], ["Al", "4c", 0.1175, 0.25, 0.6436], ["Al", "4c", 0.2916, 0.25, 0.9255], ["Al", "4c", 0.2991, 0.25, 0.3115], ["Al", "4c", 0.4923, 0.25, 0.6304]]}}, "values": {"formation_energy_eV_per_atom": -1.101, "energy_above_hull_meV_per_atom": 0, "cohesive_energy_eV_per_atom": 5.43, "band_gap_eV": 0.0, "states_at_fermi_level_per_eV_per_atom": 0.45, "unenhanced_sommerfeld_coefficient_mJ_per_K2_per_mol_of_atoms": 1.05, "density_g_per_cm3": 9.13, "volume_Å3_per_atom": 17.39, "magnetic_order": "antiferromagnetic", "kind_of_order_is_decided_in_this_method": false, "net_moment_μB_per_formula_unit": 0.0, "formation_energy_with_spin_orbit_eV_per_atom": -1.093, "band_gap_with_spin_orbit_eV": 0.0, "states_at_fermi_level_with_spin_orbit_per_eV_per_atom": 0.44, "dimensions_of_bonding": 3, "is_polar": false, "nearest_neighbours_Å": {"Pt–Al": 2.47, "Ce–Al": 3.22}, "neighbours": {"Ce": "11 Al at 3.22 to 3.59 Å and 6 Pt (2 at 3.23, 2 at 3.25 and 2 at 3.26 Å)", "Pt1": "7 Al at 2.50 to 2.63 Å and 2 Ce at 3.26 Å", "Pt2 and Pt3": "7 Al at 2.47 to 2.72 Å, 1 Pt at 3.06 Å and 2 Ce at 3.23 to 3.25 Å", "Al1": "4 Pt (1 at 2.47, 2 at 2.51 and 1 at 2.52 Å), 5 Al (2 at 2.74 and 3 at 2.80 Å) and 1 Ce at 3.22 Å", "Al2": "5 Pt (1 at 2.50, 2 at 2.68 and 2 at 2.72 Å), 6 Al at 2.80 to 3.22 Å and 1 Ce at 3.49 Å [2 more Al at 3.47 Å]", "Al3": "4 Pt (1 at 2.52 and 3 at 2.57 Å), 5 Al (1 at 2.82, 2 at 2.92 and 2 at 3.22 Å) and 3 Ce (2 at 3.38 and 1 at 3.42 Å)", "Al4 and Al5": "4 Pt at 2.54 to 2.66 Å, 5 Al at 2.80 to 3.05 Å and 3 Ce at 3.29 to 3.59 Å"}, "lowest_mixture_of_other_formulas": [{"formula": "Ce2Pt9Al16", "space_group": "Immm", "share_of_atoms": 0.764, "formation_energy_eV_per_atom": -1.061, "structure_is_from": "the Materials Project"}, {"formula": "Ce3Pt4Al4", "space_group": "Immm", "share_of_atoms": 0.176, "formation_energy_eV_per_atom": -1.161, "structure_is_from": "Alexandria"}, {"formula": "Ce4Pt9Al24", "space_group": "P-1", "share_of_atoms": 0.059, "formation_energy_eV_per_atom": -0.966, "structure_is_by_analogy": true}], "energy_above_that_mixture_meV_per_atom": -28}, "measured": ["Measured at 291 K: a = 20.651 Å, b = 4.138 Å and c = 7.284 Å (Tursina et al., Acta Crystallographica E, 2005; COD 2207461). The relaxed volume is 0.6% larger. In the measured cell, the relaxed fractional coordinates put every atom within 0.02 Å of its measured place.", "Measured: volume 17.29 Å³/atom (291 K, diffraction)."], "notes_on_the_results": {"notes": ["The relaxed crystal is itself among the listed phases, one from the Materials Project, and the Materials Project or the COD lists a sample in its space group.", "The magnetic order is undecided, since the lowest states are too close to rank with confidence."]}, "run_times": {"relaxation_and_ground_state": ["The learned potential PET-MAD, first guess at the structure, which DFT may not use (36 atoms): 14 s on 4 vCPUs (AMD EPYC).", "r²SCAN single point, 5 runs: from 18 s (36 atoms, 80 k-points, light settings) to 2.5 min (72 atoms, 72 k-points, spin-polarised) on 16 vCPUs (AMD EPYC), summing to 6.7 min.", "r²SCAN relaxation (36 atoms, 60 k-points, spin-polarised, 6 steps): 12 min on 16 vCPUs (AMD EPYC).", "r²SCAN single point, 10 runs (spin-polarised): from 2.6 min (36 atoms, 96 k-points, light settings) to 13 min (36 atoms, 80 k-points, light settings) on 16 vCPUs (AMD EPYC), summing to 69 min.", "r²SCAN single point with band energies (72 atoms, 72 k-points, bands at 72 k-points, spin-polarised): 5.5 min on 16 vCPUs (AMD EPYC).", "r²SCAN single point with density of states (72 atoms, 18 k-points, 144-point k-mesh for the density of states, spin-polarised): 4.0 min on 16 vCPUs (Intel Xeon).", "r²SCAN+SOC single point with density of states (72 atoms, 18 k-points, 144-point k-mesh for the density of states): 10 min on 16 vCPUs (AMD EPYC).", "Together these used 29 vCPU-hours."]}}